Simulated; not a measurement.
{"formula": "Ga2SbP", "space_group": "I-42d", "property": "point defect", "of": {"defect": "Er on Ga's site"}, "method": {"name": "r²SCAN supercell at one k-point, searched from several starting structures in PBEsol, corrected for its size, and set against HSE06's band edges, with the 4f electrons of Er held in the core, as many as Er³⁺ has", "program": "VASP 6.6.1, with our DFT code for the band edges and the permittivity, and pydefect 0.10.1 for the correction", "known_error": "This sort of defect wasn't checked systematically, but donors' levels deeper than 0.1 eV were 0.4 eV from measured ones on average, and anion vacancies' 0.6 eV; any level at which the 4f shell of Er gains or loses an electron is missing, and so is any charge that needs one; formation energies were 0.5 eV off for Schottky and Frenkel pairs, nearly all in halides, and a like calculation of neutral oxygen vacancies was 0.8 eV off."}, "notes": ["The 4f electrons of Er are held in the core, so any band edge, level or trapping that they would bring is left out.", "The remaining notes are on the crystal's structure and ground state.", "The gap in r²SCAN is typically 20 to 30% too narrow, by our tests.", "With spin–orbit coupling a gap in r²SCAN is usually too narrow, so it needn't be nearer the real one than the gap without."], "caution": "Some of these results are doubtful; see the notes after them.", "values": {"host_band_gap_eV": 1.6, "stable_charges": [0], "transition_levels": [], "formation_energy_with_fermi_level_at_valence_band_top_eV": {"+2": 3.02, "0": 2.23, "-1": 3.93, "-3": 7.83}, "formation_energy_with_fermi_level_in_mid_gap_eV": 2.23, "growth_for_these_energies": {"favours_the_defect": "most", "chemical_potentials_from_elements_at_0_K_eV": {"Er": -2.69, "Ga": 0.0}, "in_equilibrium_with": ["the phases into which the crystal would decompose, in its place", "solid GaP from the Materials Project", "solid ErP from the Materials Project"]}}, "structure": {"cell": {"a": 5.795, "c": 11.494}, "sites": [["Ga", "8d", 0.2872, 0.25, 0.125], ["Sb", "4a", 0, 0, 0], ["P", "4b", 0, 0, 0.5]], "relaxed_in": "r²SCAN", "starting_structure": "a calculated one from the Alexandria database"}, "ground_state": {"method": "r²SCAN", "program": "our DFT code", "energy_above_hull_meV_per_atom": 37, "magnetic_order": "none"}, "notes_on_the_results": {"notes": ["Charges from +2 to −4 were calculated, in a supercell of 48 atoms whose images lie 10.8 Å apart. There, at one mean-value k-point, away from Γ, VASP relaxed 27 defect structures with PBEsol, and then, with r²SCAN, the best at each charge that the defect held. A relaxation stops, often at its first step in the second functional, once it is predicted to gain under 4 meV more in the first or 8 meV in the second, and that gain is counted. One that runs out of steps may have up to 50 meV left. The size correction (after Kumagai and Oba) uses a static permittivity of 14.0.", "Aligned by the mean electrostatic potential, HSE06's valence-band top lies 0.19 eV below r²SCAN's, and its conduction-band bottom 0.19 eV above r²SCAN's, whose gap is 1.21 eV with the supercell's settings. These values leave out spin–orbit coupling, which narrows the ground state's gap by 0.10 eV. Unless it is said below, a deep level stays put while those edges move, so its depth changes by that edge's shift.", "The defect is neutral at every Fermi level, with no level in the gap. No positive state was found to be stable in the gap (though the crossing (+2/0) lies only 0.39 eV inside the valence band). No negative state was found to be stable in the gap (though the crossing (0/−1) lies only 0.10 eV inside the conduction band).", "At a charge of 0, it has 2 P at 2.60 Å and 2 Sb at 2.86 to 3.18 Å, where Ga had 2 P at 2.38 Å and 2 Sb at 2.63 Å, and lies 0.9 Å off the site.", "At a charge of −2 it or the atoms near it can rearrange, but the best such structure that was found misses being stable by 0.28 eV where it comes nearest: it has 2 P at 2.60 to 2.65 Å, 1 Ga at 2.81 Å and 2 Sb at 2.92 to 3.03 Å, where Ga had 2 P at 2.38 Å and 2 Sb at 2.63 Å, and lies 0.7 Å off the site.", "These energies put the crystal 37 meV per atom above its competing phases of other formulas, so it is taken as level with them, which narrows the chemical potentials' range or fixes them.", "These numbers aren't settled, and are only for information. With the Fermi level at the valence-band top, the formation energy came out at 5.71 eV at a charge of −2.", "With the Fermi level at the valence-band top, the formation energy is 9.81 eV at a charge of −4. By these runs that charge is never stable, and in a larger cell the defect may not keep it.", "At a charge of +2, where it isn't stable, the last carriers may be the band's own, which only so small a cell holds near the defect. An electron that might trap itself beside it wasn't sought. Only the nearest neighbours are listed, so longer bonds may be left out."]}, "run_times": {"this_property": ["Our DFT code, r²SCAN single point (8 atoms, 75 k-points): 10 s on 4 vCPUs (Intel Xeon Platinum 8259CL).", "Our DFT code, HSE06 single point with band energies (8 atoms, 75 k-points, bands at 3 k-points): 62 s on 16 vCPUs (Intel Xeon).", "Our DFT code, r²SCAN single point with band energies (8 atoms, 5×5×5 k-mesh, bands at 4 k-points): 13 s on 4 vCPUs (Intel Xeon Platinum 8259CL).", "Our DFT code, r²SCAN DFPT Γ-point phonons, permittivity and Born charges with their ground state (8 atoms, 147 k-points, 9×9×9 k-mesh for the density and further k-points of its own for the field's response): 66 s on 16 vCPUs (AMD EPYC).", "pydefect, finite-size charge corrections, 30 runs: 2 to 4 s each on 4 vCPUs (Intel Xeon), summing to 70 s.", "Its runs, timed or not, include those on the perfect crystal, and any on an element, but not those behind its hull of competing phases."]}}